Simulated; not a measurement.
{"formula": "BaTi4O9", "space_group": "Pmmn", "property": "infrared spectrum", "method": {"name": "r²SCAN, from the harmonic vibrations at Γ and the Born charges", "program": "dft", "known_error": "In our tests of r²SCAN on 200 measured infrared and Raman lines of 41 crystals, half of the frequencies were within 1.6% and nine in ten within 7%, soft ones worst, but no intensity was compared with a measurement."}, "notes": ["By symmetry, the optical modes are 14Ag + 6B1g + 8B2g + 14B3g, seen in Raman spectra alone; 13B1u + 13B2u + 7B3u, seen in infrared spectra alone; and 6Au, seen in neither.", "The lines are at their harmonic, transverse frequencies. Stability away from Γ wasn't calculated. Only some are described one by one, mostly the strongest. Intensities are areas, averaged over directions and for a mole of the formula as it's written. A relative one has the largest as 100, and is null where symmetry forbids the line. Brackets give the direction of the field that is absorbed. Only the main shares of the kinetic energy are given. A line with no motion named may still stretch bonds.", "The remaining notes are on the crystal's structure and ground state.", "In a wide-gap oxide of Ti, V, Nb, Ta, Mo or W, the gap in r²SCAN is typically 0 to 15% below the measured edge of absorption, by our tests."], "structure": {"origin_choice": 2, "cell": {"a": 3.786, "b": 14.571, "c": 6.324}, "sites": [["Ba", "2a", 0.25, 0.25, 0.2117], ["Ti", "4e", 0.25, 0.538, 0.695], ["Ti", "4e", 0.25, 0.6284, 0.248], ["O", "2b", 0.25, 0.75, 0.1604], ["O", "4e", 0.25, 0.0104, 0.3485], ["O", "4e", 0.25, 0.0993, 0.7594], ["O", "4e", 0.25, 0.5957, 0.9378], ["O", "4e", 0.25, 0.6511, 0.543]], "relaxed_in": "r²SCAN", "starting_structure": "a calculated one from the Materials Project"}, "values": {"infrared_active_lines": 33, "strongest_line_cm-1": 442, "its_intensity_km_per_mol": 4806, "total_intensity_km_per_mol": 26042, "highest_polar_longitudinal_frequency_cm-1": 948, "lines": [{"frequency_cm-1": 48, "symmetry": "Ag", "relative_intensity": null, "raman_active": true, "kinetic_energy": "Ba 92%"}, {"frequency_cm-1": 134, "symmetry": "B3u (∥ a)", "relative_intensity": 23, "raman_active": false, "kinetic_energy": "Ti 68%, O 32%"}, {"frequency_cm-1": 262, "symmetry": "B3u (∥ a)", "relative_intensity": 50, "raman_active": false, "kinetic_energy": "O 54%, Ti 46%"}, {"frequency_cm-1": 270, "symmetry": "B1u (∥ c)", "relative_intensity": 73, "raman_active": false, "kinetic_energy": "O 54%, Ti 45%"}, {"frequency_cm-1": 442, "symmetry": "B3u (∥ a)", "relative_intensity": 100, "raman_active": false, "kinetic_energy": "O 92%", "motion": "stretches Ti–O"}, {"frequency_cm-1": 444, "symmetry": "B2u (∥ b)", "relative_intensity": 72, "raman_active": false, "kinetic_energy": "O 71%, Ti 29%", "motion": "stretches Ti–O"}, {"frequency_cm-1": 558, "symmetry": "B1u (∥ c)", "relative_intensity": 21, "raman_active": false, "kinetic_energy": "O 94%"}, {"frequency_cm-1": 590, "symmetry": "B1u (∥ c)", "relative_intensity": 28, "raman_active": false, "kinetic_energy": "O 76%, Ti 24%", "motion": "stretches Ti–O"}, {"frequency_cm-1": 680, "symmetry": "B2u (∥ b)", "relative_intensity": 34, "raman_active": false, "kinetic_energy": "O 93%", "motion": "stretches Ti–O"}, {"frequency_cm-1": 882, "symmetry": "B2u (∥ b)", "relative_intensity": 0, "raman_active": false, "kinetic_energy": "O 89%", "motion": "stretches Ti–O"}], "all_absorbing_lines_cm-1": [58, 62, 66, 85, 134, 166, 198, 214, 225, 252, 262, 267, 270, 278, 308, 312, 314, 324, 328, 419, 442, 444, 477, 504, 524, 558, 563, 580, 590, 641, 680, 877, 882], "their_relative_intensities": [2, 3, 5, 5, 23, 0, 4, 13, 20, 4, 50, 1, 73, 6, 14, 0, 10, 0, 1, 9, 100, 72, 8, 12, 4, 21, 1, 1, 28, 0, 34, 18, 0]}, "ground_state": {"method": "r²SCAN", "program": "dft", "energy_above_hull_meV_per_atom": 9, "magnetic_order": "none"}, "notes_on_the_results": {"notes": ["The Born charges, as means over directions and each element's atoms, are 2.91 for Ba, 5.68 for Ti and −2.85 for O."]}, "run_times": {"this_property": ["r²SCAN DFPT Γ-point phonons, permittivity and Born charges with their ground state (28 atoms, 24 k-points, 288-point k-mesh for the field's response in a reduced basis): 27 min on 16 vCPUs (AMD EPYC)."]}}